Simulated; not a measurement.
{"formula": "Sc2PtGa2", "space_group": "P4/mbm", "property": "optical response and colour of a metal", "method": {"name": "r²SCAN", "program": "dft", "known_error": "In our tests on 21 metals, its reflectance near 633 nm missed the measured one by 4 percentage points in the median, but by 19 to 28 in copper, TiN and AuAl₂, and in an earlier test by 38 in VN."}, "notes": ["The spectrum is that of independent particles, without local fields or spin–orbit coupling. The free electrons' damping isn't calculated, but taken as 0.1 eV. The transitions between bands are smeared by 0.1 eV, and their lifetimes, which would smooth peaks and dips, are left out.", "A reflectance is a flat surface's at normal incidence, and the colour is that of its mirror reflection in daylight. They and ε are means over polarisations. The film is free-standing and has that mean ε, and the sunlight is AM1.5G. The sphere is far smaller than the wavelength, and a value for a range is a mean over photon energy. The dip is the lowest clear local minimum from 390 to 750 nm, and its place is only rough.", "The lowest plasmon is taken as the first energy at which ε₁ rises through zero with an ε₂ under 2, or under 5 if that zero is sharp. The strongest peak of energy loss can lie far higher. Over 8 eV ε₁ often grazes zero, so the plasmon can be many eV wide, and another zero could have counted. Its energy hasn't been tested against measurement."], "structure": {"cell": {"a": 6.626, "c": 4.049}, "sites": [["Sc", "4g", 0.1712, 0.6712, 0], ["Pt", "2b", 0, 0, 0.5], ["Ga", "4h", 0.3673, 0.8673, 0.5]], "relaxed_in": "r²SCAN", "starting_structure": "a calculated one from the Open Quantum Materials Database"}, "values": {"unscreened_plasma_energy_of_free_electrons_eV": 3.51, "least_unscreened_plasma_energy_over_polarisations_eV": 2.41, "polarisation_of_plasmon_and_onset": "along c", "lowest_plasmon_eV": 13.54, "interband_onset_eV": null, "reflectance_percent": {"450 nm": 48, "550 nm": 45, "633 nm": 44, "650 nm": 45}, "permittivity_at_633_nm": {"ε1": 7.7, "ε2": 16}, "dip_in_reflectance": {"wavelength_nm": 600, "reflectance_percent": 44}, "interband_ε2": {"0.5 eV": 32, "0.75 eV": 33, "1 eV": 36, "1.25 eV": 18, "1.5 eV": 14, "2 eV": 16, "3 eV": 10, "5 eV": 11}, "colour_CIELAB": {"L*": 73, "a*": -1, "b*": -2, "C*": 2}, "sunlight_absorbed_by_an_opaque_piece_percent": 47, "daylight_through_a_10_nm_film_percent": 25, "width_of_hyperbolic_range_eV": 0.0, "absorption_of_a_small_sphere_in_water_um2_per_um3": {"400 to 700 nm": 16, "700 to 1350 nm": 7.3}, "mean_interband_ε2_from_800_to_2500_nm": 27}, "ground_state": {"method": "r²SCAN", "program": "dft", "energy_above_hull_meV_per_atom": 40, "magnetic_order": "none"}, "notes_on_the_results": {"notes": ["The free electrons' plasma energy is 3.51 eV (2.4 across c and 5.0 along c). The plasmon is given for light polarised along c, where the crystal conducts best. That polarisation's ε₁ first rises through zero at 1.97 eV, but with an ε₂ of 5.8 that is too damped to count as a plasmon. The lowest zero that is sharp, or has little loss, is the plasmon at 13.54 eV.", "Up to 8 eV, the mean ε₂ of the transitions between bands has local peaks of 18 at 2.3 eV and 11 at 5.4 eV. For light polarised along c, the ε₂ of the transitions between bands is already over 1 at 0.3 eV, the lowest energy that is looked at, so no onset is given. A clear window, in which it stays under 1 just above the plasmon, is looked for only where the plasmon lies under 5 eV.", "At 633 nm, by axis, ε is 12 + 21i across c and −0.25 + 5.9i along c. Depending on the polarisation, it reflects 49% across c and 34% along c, a contrast of 15 points.", "Between 0.5 and 5 eV, a small sphere of it in water absorbs with its most prominent peak at 1.86 eV, where its cross-section for each volume is 14 μm² per μm³ and ε is −2.0 + 6.2i for the polarisation that absorbs most. By 5 eV that cross-section has risen further, to 41. The sphere's plasmon needs ε₁ near −3.5 and a small ε₂.", "From 2.46 eV to 3.32 eV, ε₁ is negative for one polarisation and positive for another, and that is the widest of several such stretches. But to count as hyperbolic it has to be larger in size than ε₂ in both, and no such range is 0.05 eV wide. Within that stretch it comes nearest at 2.80 eV, where ε is −4.7 + 14i across c and 5.9 + 7.5i along c."]}, "run_times": {"this_property": ["r²SCAN single point with independent-particle optics (10 atoms, 350 k-points, 175-point k-mesh for the optics, 151 bands, k·p interpolation between the k-points): 78 s on 4 vCPUs (AMD EPYC)."]}}